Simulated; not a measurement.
{"formula": "Ca2Rh2Si", "space_group": "C2/c", "property": "relaxed structure and formation energy", "method": {"name": "r²SCAN", "program": "dft", "known_error": "On alloys and other crystals with few anions or none in our tests, it missed measured formation enthalpies by 0.05 eV per atom and volumes by 1.5% on average. Its competing phases and elements may have used any of our builds. Put on one zero, their energies agreed within 0.13 meV per atom in nine of ten, but about one magnetic run in fifty ended in another state."}, "notes": ["A learned potential took the relaxation's first steps, and DFT finished it. No distortion of lower symmetry was looked for, except any that an order of spins or orbitals brings, so the crystal may be unstable against one.", "The hull is built from a list of measured and predicted phases of these elements, in the same method. Most of those were relaxed by a learned potential and then loosely by DFT, which in a few left the potential's cell as it was.", "In our tests the cohesive energies of 22 transition metals missed by 0.4 eV per atom on average, and a compound carries its elements' errors in proportion.", "The states at the Fermi level are averaged over about 0.1 eV.", "The formation energy is relative to fcc Ca, fcc Rh and diamond Si.", "Our list of phases has no other structure of this formula, so none was compared."], "structure": {"cell": {"a": 9.974, "b": 5.708, "c": 7.2, "beta": 101.22}, "sites": [["Ca", "8f", 0.1465, 0.1283, 0.1421], ["Rh", "8f", 0.127, 0.3681, 0.5096], ["Si", "4e", 0, 0.5781, 0.25]], "relaxed_in": "r²SCAN", "before_relaxation": {"source": "a calculated one from the Alexandria database", "space_group": "C2/c", "cell": {"a": 10.048, "b": 5.74, "c": 7.243, "beta": 101.48}, "sites": [["Ca", "8f", 0.1465, 0.1284, 0.1424], ["Rh", "8f", 0.1276, 0.3681, 0.51], ["Si", "4e", 0, 0.5794, 0.25]]}}, "values": {"formation_energy_eV_per_atom": -0.775, "energy_above_hull_meV_per_atom": 0, "cohesive_energy_eV_per_atom": 4.72, "band_gap_eV": 0.0, "states_at_fermi_level_per_eV_per_atom": 0.5, "unenhanced_sommerfeld_coefficient_mJ_per_K2_per_mol_of_atoms": 1.18, "density_g_per_cm3": 5.19, "volume_Å3_per_atom": 20.1, "magnetic_order": "none", "dimensions_of_bonding": 3, "is_polar": false, "nearest_neighbours_Å": {"Rh–Si": 2.35, "Ca–Rh": 2.98}, "neighbours": {"Ca": "6 Rh at 2.98 to 3.08 Å, 4 Si at 3.13 to 3.61 Å and 5 Ca at 3.47 to 3.68 Å", "Rh": "2 Si at 2.35 and 2.37 Å (103° apart), 2 Rh at 2.83 and 2.93 Å and 6 Ca at 2.98 to 3.08 Å", "Si": "4 Rh (2 at 2.35 and 2 at 2.37 Å) and 8 Ca at 3.13 to 3.61 Å"}, "shortest_distances_of_other_pairs_Å": {"Si–Si": 3.71}, "lowest_mixture_of_other_formulas": [{"formula": "Ca4Rh4Si3", "space_group": "C2/c", "share_of_atoms": 0.524, "formation_energy_eV_per_atom": -0.848, "structure_is_by_analogy": true}, {"formula": "Ca2Rh3Si", "space_group": "R-3m", "share_of_atoms": 0.343, "formation_energy_eV_per_atom": -0.736, "structure_is_from": "OQMD"}, {"formula": "Ca5Rh2", "space_group": "C2/c", "share_of_atoms": 0.133, "formation_energy_eV_per_atom": -0.333, "structure_is_from": "Alexandria"}], "energy_above_that_mixture_meV_per_atom": -34}, "notes_on_the_results": {"notes": ["The relaxed crystal is itself among the listed phases, one built by analogy with a form of Ca₂Ir₂Si.", "No lower state came from starting with parallel or opposed spins."]}, "run_times": {"relaxation_and_ground_state": ["The learned potential PET-MAD, first guess at the structure, which DFT may not use (10 atoms): 17 s on 4 vCPUs (AMD EPYC).", "r²SCAN single point, 2 runs (10 atoms): 13 s (180 k-points, light settings) and 14 s (48 k-points, spin-polarised) on 4 vCPUs.", "r²SCAN single point, 9 runs: from 6 s to 14 s (both of those: 10 atoms, 180 k-points, spin-polarised, light settings) on 16 vCPUs (AMD EPYC), summing to 92 s.", "r²SCAN relaxation (10 atoms, 192 k-points, 6 steps): 23 s on 16 vCPUs (AMD EPYC).", "r²SCAN single point with band energies (10 atoms, 245 k-points, bands at 320 k-points): 14 s on 16 vCPUs (AMD EPYC).", "Together these used 37 vCPU-minutes."]}}